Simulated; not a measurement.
{"material": "amorphous Zr₅₃La₃₆Y₁₁ oxide", "family": "amorphous high-κ oxides", "design": {"base": "Zr", "second": "La", "second_percent": 36, "third": "Y", "third_percent": 11, "fourth": null, "fourth_percent": 0, "nitrogen": 0}, "nominal_atomic_percent": {"La": 13.02, "O": 63.83, "Y": 3.98, "Zr": 19.17}, "method": "One cell of this glass, which learned potentials quenched from the melt and DFT then relaxed. One cell's values scatter about the glass's. Springs kept the hot anions from pairing. So fast a quench leaves more disorder than a real glass has, and the composition may really crystallise or unmix. VASP then calculated the cells in r²SCAN+rVV10 at one k-point, without spin. A cell counts as relaxed if no force is over 0.15 eV/Å. A learned potential proposes how the ions follow a strain or a field, and directions in which it slides are pinned. That can leave one cell's modulus a fifth too high. The moduli are Voigt's averages, an upper bound. Neighbours are counted within 1.32 times the cation's usual distance to its three nearest anions, and their means are over the cations. The mean bond length averages each kind of bond's median. The formation energy is from the elements' crystals and molecules, whose runs had their own cutoff and k-meshes, with no correction. The electrons' responses are plain r²SCAN's. The spectrum is of independent electrons on a finer mesh, with the empty bands raised by HSE06's shift. Tauc's line is fitted where α is 30,000 to 200,000 per cm, and no gap is given where it ends well below the cells' lowest transitions. The index is at 633 nm, from ε∞ in a finite field, with that spectrum's dispersion.", "check_against_measurements": {"summary": "Against measurements on dense films and bulk glasses of oxides and oxynitrides, this method's mean error, and its root-mean-square error in a change, were: density 1% low and 5% (45 cases); Young's modulus 18% low and 21% (29 cases); index 1% high and 3% (34 cases); dielectric constant κ 3% low and 37% (76 cases); Tauc gap 13% low and 23% (31 cases, and 1 with no value). Over amorphous materials of all sorts, they were 1% high and 2% for 50 bond lengths, and 1% high and 13% for 53 coordination numbers. No formation energy or thermal conductivity was compared.", "properties": {"density": {"bar": "met", "least_change_taken_as_resolved": "12%"}, "Young's modulus": {"bar": "missed, with an error in a change of 21% (23% among films), against a bar of 11% and 64% for predicting no change", "least_change_taken_as_resolved": "26%"}, "refractive index": {"bar": "missed, with an error in a change of 4.1% among films, against a bar of 3.5% and 19% for predicting no change", "least_change_taken_as_resolved": "7%"}, "dielectric constant κ": {"bar": "missed, with an error in a change of 37% (45% among films), against a bar of 15% and 90% for predicting no change", "least_change_taken_as_resolved": "57%"}, "Tauc gap": {"bar": "missed, with an error in a change of 23%, against a bar of 9% and 39% for predicting no change", "least_change_taken_as_resolved": "26%"}, "mean bond length": {"bar": "missed, with an error in a change of 2.7% among films, against a bar of 2% and 22% for predicting no change", "least_change_taken_as_resolved": "4%"}, "mean coordination number": {"bar": "missed, with an error in a change of 13% (15% among films), against a bar of 10% and 69% for predicting no change", "least_change_taken_as_resolved": "17%"}}}, "known_limit": "In the comparison with measurements, five of nine films with much La or Zr had a calculated κ of 1.6 to 1.8 times the measured one, though two of LaLuO₃ had a third too little. So a rise in κ that comes from adding either may not be real.", "atoms_in_the_cell": {"La": 12, "O": 62, "Y": 4, "Zr": 19}, "density_g_per_cm3": 5.96, "youngs_modulus_gpa": 130.021, "mean_coordination": 6.714, "mean_bond_length_angstrom": 2.287, "formation_energy_ev_per_atom": -3.751, "static_dielectric_constant": 25.681, "refractive_index": 2.151, "tauc_gap_ev": 5.11, "bulk_modulus_gpa": 129.689, "shear_modulus_gpa": 48.773, "electronic_dielectric_constant": 4.476, "hse06_gap_between_levels_at_gamma_ev": 4.534, "failures": [], "structure_from_the_learned_potential": {"cubic_cell_side_angstrom": 10.987, "positions_angstrom": {"La": [[10.908, 4.749, 4.843], [5.475, 1.191, 6.203], [1.302, 2.146, 10.5], [7.456, 2.682, 3.388], [9.622, 0.906, 6.17], [1.92, 1.631, 3.707], [6.487, 6.538, 2.945], [3.934, 4.608, 4.926], [10.592, 9.613, 9.58], [4.282, 7.319, 10.148], [6.701, 9.643, 0.811], [10.026, 0.343, 2.062]], "O": [[6.292, 7.338, 0.301], [4.739, 4.912, 10.459], [6.545, 0.179, 9.622], [0.128, 9.467, 1.016], [5.352, 9.379, 5.798], [1.144, 8.49, 8.228], [8.204, 2.97, 8.747], [7.971, 7.67, 4.363], [0.358, 2.492, 5.336], [3.567, 8.089, 7.926], [6.245, 4.235, 1.445], [6.985, 6.538, 6.551], [10.102, 0.923, 10.718], [6.336, 5.09, 8.588], [2.494, 9.376, 5.67], [4.264, 0.074, 7.975], [8.548, 6.291, 1.694], [0.517, 6.974, 5.886], [6.413, 4.647, 4.578], [2.306, 10.783, 9.85], [2.539, 8.318, 3.04], [8.55, 5.161, 10.14], [8.346, 9.332, 10.301], [0.051, 2.737, 8.261], [3.007, 2.619, 8.708], [5.607, 2.611, 9.516], [3.846, 2.092, 0.496], [1.815, 4.544, 6.569], [4.032, 5.808, 7.054], [3.187, 2.104, 5.633], [8.329, 2.932, 0.462], [2.238, 7.499, 0.444], [10.888, 4.145, 10.566], [9.945, 9.398, 5.545], [5.889, 0.824, 3.979], [6.739, 0.975, 1.426], [1.33, 1.055, 1.499], [7.469, 10.711, 6.402], [2.646, 5.744, 9.208], [8.758, 0.739, 3.958], [8.828, 8.359, 8.018], [4.146, 2.815, 2.981], [0.2, 5.882, 8.533], [5.221, 3.486, 6.81], [3.452, 10.814, 3.051], [9.047, 0.21, 8.443], [0.623, 10.67, 3.737], [4.452, 10.503, 0.496], [10.256, 7.364, 10.607], [4.5, 7.109, 4.804], [2.281, 4.738, 0.78], [1.175, 0.443, 7.21], [1.863, 4.882, 3.716], [6.146, 8.286, 8.618], [4.07, 5.803, 2.465], [0.167, 5.895, 1.492], [5.765, 8.98, 2.98], [9.192, 4.973, 6.761], [7.713, 2.614, 5.809], [0.135, 7.517, 3.316], [9.627, 3.716, 2.922], [8.661, 9.348, 2.241]], "Y": [[2.269, 9.918, 1.253], [9.122, 7.346, 6.161], [7.518, 9.818, 4.276], [7.938, 7.194, 9.739]], "Zr": [[8.297, 1.395, 9.979], [0.705, 8.926, 4.711], [4.126, 4.106, 1.303], [1.71, 2.478, 6.989], [7.08, 4.427, 6.573], [4.475, 0.88, 9.839], [5.261, 7.539, 6.731], [9.501, 4.596, 1.124], [9.872, 4.284, 8.626], [2.503, 9.985, 7.743], [9.971, 7.832, 1.673], [6.757, 4.074, 10.382], [2.049, 6.407, 2.375], [4.113, 9.056, 4.188], [7.433, 9.865, 8.213], [0.97, 6.007, 10.486], [4.291, 4.274, 8.512], [4.857, 1.012, 2.155], [1.894, 6.617, 7.424]]}}, "structure_relaxed_by_dft": {"cubic_cell_side_angstrom": 10.977, "positions_angstrom": {"La": [[10.901, 4.738, 4.842], [5.48, 1.189, 6.201], [1.303, 2.157, 10.493], [7.445, 2.684, 3.381], [9.633, 0.875, 6.151], [1.923, 1.655, 3.693], [6.468, 6.536, 2.936], [3.94, 4.608, 4.918], [10.584, 9.61, 9.579], [4.279, 7.32, 10.14], [6.682, 9.62, 0.801], [10.01, 0.334, 2.056]], "O": [[6.297, 7.322, 0.285], [4.736, 4.902, 10.454], [6.533, 0.189, 9.614], [0.127, 9.442, 1.03], [5.348, 9.376, 5.778], [1.143, 8.47, 8.239], [8.191, 2.988, 8.741], [7.945, 7.665, 4.367], [0.367, 2.49, 5.336], [3.562, 8.09, 7.921], [6.238, 4.239, 1.46], [6.992, 6.544, 6.58], [10.091, 0.94, 10.709], [6.324, 5.091, 8.587], [2.497, 9.352, 5.67], [4.263, 0.071, 7.966], [8.536, 6.273, 1.702], [0.522, 6.967, 5.883], [6.428, 4.656, 4.58], [2.27, 10.76, 9.843], [2.51, 8.31, 3.05], [8.547, 5.157, 10.131], [8.323, 9.321, 10.278], [0.063, 2.725, 8.255], [3.018, 2.603, 8.712], [5.619, 2.604, 9.518], [3.837, 2.094, 0.506], [1.843, 4.525, 6.58], [4.044, 5.813, 7.049], [3.192, 2.086, 5.625], [8.317, 2.938, 0.466], [2.245, 7.505, 0.442], [10.882, 4.148, 10.546], [9.941, 9.387, 5.532], [5.876, 0.814, 3.982], [6.739, 0.968, 1.437], [1.324, 1.058, 1.499], [7.457, 10.684, 6.394], [2.653, 5.734, 9.197], [8.738, 0.738, 3.944], [8.825, 8.365, 8.002], [4.174, 2.815, 2.986], [0.204, 5.875, 8.515], [5.224, 3.487, 6.811], [3.442, 10.802, 3.045], [9.033, 0.226, 8.437], [0.621, 10.679, 3.756], [4.444, 10.496, 0.481], [10.235, 7.352, 10.594], [4.494, 7.1, 4.798], [2.276, 4.732, 0.768], [1.159, 0.425, 7.19], [1.86, 4.846, 3.698], [6.128, 8.293, 8.608], [4.062, 5.805, 2.464], [0.168, 5.898, 1.481], [5.745, 8.971, 2.958], [9.198, 4.978, 6.752], [7.722, 2.609, 5.817], [0.117, 7.483, 3.326], [9.628, 3.706, 2.92], [8.634, 9.33, 2.233]], "Y": [[2.261, 9.915, 1.235], [9.123, 7.35, 6.154], [7.497, 9.813, 4.267], [7.925, 7.181, 9.697]], "Zr": [[8.279, 1.412, 9.974], [0.717, 8.912, 4.696], [4.123, 4.102, 1.309], [1.713, 2.464, 6.978], [7.083, 4.421, 6.567], [4.474, 0.9, 9.818], [5.256, 7.538, 6.728], [9.5, 4.594, 1.121], [9.873, 4.275, 8.617], [2.491, 9.976, 7.753], [9.95, 7.818, 1.68], [6.75, 4.086, 10.381], [2.041, 6.394, 2.369], [4.097, 9.045, 4.185], [7.428, 9.862, 8.217], [0.974, 6.021, 10.465], [4.282, 4.279, 8.507], [4.853, 1.002, 2.155], [1.893, 6.613, 7.416]]}}, "run_times": ["melt and quench on the learned potential PET-MAD-S 1.6 (with VASP's single points, to correct its pressure), 6 runs (97 to 102 atoms): 7,183 to 14,012 s each on 4 vCPUs (AMD EPYC).", "r²SCAN+rVV10 relaxation in VASP, 6 runs (97 to 102 atoms): 341 to 911 s each on 16 vCPUs (AMD EPYC, Intel Xeon).", "r²SCAN response to a field in VASP, 4 runs (97 to 102 atoms): 2,931 to 3,645 s each on 16 vCPUs (AMD EPYC).", "r²SCAN response to a field in VASP (again, by damped steps, as the Born charges had missed their sum rule), 2 runs (97 atoms): 3,263 to 3,823 s each on 16 vCPUs (AMD EPYC).", "r²SCAN+rVV10 force constants in VASP, 4 runs (97 to 102 atoms): 669 to 1,932 s each on 16 vCPUs (AMD EPYC, Intel Xeon).", "r²SCAN+rVV10 elastic constants in VASP, with no result: 1,020 s on 16 vCPUs (AMD EPYC).", "HSE06 levels in VASP, 4 runs (97 to 102 atoms): 238 to 662 s each on 16 vCPUs (AMD EPYC, Intel Xeon).", "r²SCAN optical spectrum in VASP, 4 runs (97 to 102 atoms): 858 to 1,795 s each on 16 vCPUs (AMD EPYC, Intel Xeon).", "r²SCAN+rVV10 elastic constants in VASP, 5 runs (97 to 102 atoms): 1,006 to 2,590 s each on 16 vCPUs (AMD EPYC)."]}